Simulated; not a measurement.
{"formula": "WMo3Se4S4", "space_group": "P3m1", "property": "dielectric response", "method": {"name": "r²SCAN perturbation theory for the field, and r²SCAN+rVV10 finite displacements for the vibrations, at 0 K", "program": "dft", "known_error": "In our tests against measurements, in r²SCAN, electronic permittivities over 5, in transition metals' compounds, were typically 16% too high (12 crystals), and static ones under 20 in those compounds were 13% off (10, mostly measured at room temperature)."}, "notes": ["In our tests on crystals that have gaps under 1.5 eV and no Pb or Bi, the electronic permittivity was up to 40% off.", "The indices and the reflectance, at normal incidence, hold well below the gap and above the vibrations, and the polarisability is by Clausius and Mossotti's relation. A single permittivity is a mean over directions, and the single index and the reflectance follow from the mean electronic permittivity. The principal indices are listed lowest first, and the birefringence is their spread.", "Tensors have x along a and y in the plane of a and b, and a Born tensor is that of the atom at its site's listed position, with a row for each direction of the field. An element's sites are numbered in the structure's order.", "The listed frequencies are harmonic, at Γ and transverse, with each degenerate set given once. Stability away from Γ wasn't calculated.", "The static permittivity is for a cell that keeps its shape, so it leaves out any part from a piezoelectric strain.", "The values leave out spin–orbit coupling."], "caution": "Some of these results are doubtful; see the notes after them.", "values": {"static_permittivity": 12.3, "electronic_permittivity": 12.1, "ionic_permittivity": 0.19, "refractive_index": 3.48, "principal_refractive_indices": [2.483, 3.887, 3.887], "birefringence": 1.404, "reflectance_below_the_gap": 0.307, "electronic_polarisability_Å3_per_formula_unit": 43.6, "static_permittivity_tensor": [[15.4, 0, 0], [0, 15.4, 0], [0, 0, 6.2]], "electronic_permittivity_tensor": [[15.1, 0, 0], [0, 15.1, 0], [0, 0, 6.17]], "born_charges_e": [{"site": "W", "mean": -0.39, "tensor": [[-0.36, 0, 0], [0, -0.36, 0], [0, 0, -0.44]]}, {"site": "Mo1", "mean": -1.35, "tensor": [[-1.7, 0, 0], [0, -1.7, 0], [0, 0, -0.63]]}, {"site": "Mo2", "mean": -0.73, "tensor": [[-0.8, 0, 0], [0, -0.8, 0], [0, 0, -0.59]]}, {"site": "Mo3", "mean": -1.34, "tensor": [[-1.7, 0, 0], [0, -1.7, 0], [0, 0, -0.62]]}, {"site": "Se1", "mean": 0.67, "tensor": [[0.85, 0, 0], [0, 0.85, 0], [0, 0, 0.31]]}, {"site": "Se2", "mean": 0.66, "tensor": [[0.85, 0, 0], [0, 0.85, 0], [0, 0, 0.3]]}, {"site": "Se3", "mean": 0.66, "tensor": [[0.85, 0, 0], [0, 0.85, 0], [0, 0, 0.28]]}, {"site": "Se4", "mean": 0.67, "tensor": [[0.85, 0, 0], [0, 0.85, 0], [0, 0, 0.32]]}, {"site": "S1", "mean": 0.37, "tensor": [[0.4, 0, 0], [0, 0.4, 0], [0, 0, 0.3]]}, {"site": "S2", "mean": 0.38, "tensor": [[0.4, 0, 0], [0, 0.4, 0], [0, 0, 0.34]]}, {"site": "S3", "mean": 0.19, "tensor": [[0.18, 0, 0], [0, 0.18, 0], [0, 0, 0.2]]}, {"site": "S4", "mean": 0.2, "tensor": [[0.18, 0, 0], [0, 0.18, 0], [0, 0, 0.23]]}], "infrared_active_frequencies_cm-1": [17, 19, 27, 31, 33, 47, 172, 246, 248, 279, 290, 292, 293, 346, 360, 361, 373, 409, 420, 429, 462], "permittivity_that_each_adds": [0.0, 0.0, 0.0, 0.0, 0.0, 0.0, 0.0, 0.0, 0.0, 0.0, 0.0, 0.03, 0.13, 0.0, 0.01, 0.0, 0.02, 0.0, 0.0, 0.0, 0.0], "other_optical_frequencies_cm-1": [171], "highest_polar_longitudinal_frequency_cm-1": 462}, "structure": {"cell": {"a": 3.235, "c": 25.587}, "sites": [["W", "1a", 0, 0, 0], ["Mo", "1a", 0, 0, 0.4911], ["Mo", "1b", "1/3", "2/3", 0.2416], ["Mo", "1b", "1/3", "2/3", 0.7497], ["Se", "1a", 0, 0, 0.6839], ["Se", "1a", 0, 0, 0.8154], ["Se", "1b", "1/3", "2/3", 0.4254], ["Se", "1b", "1/3", "2/3", 0.5569], ["S", "1a", 0, 0, 0.1815], ["S", "1a", 0, 0, 0.3017], ["S", "1b", "1/3", "2/3", 0.0602], ["S", "1b", "1/3", "2/3", 0.9397]], "relaxed_in": "r²SCAN+rVV10", "starting_structure": "a calculated one from the Alexandria database"}, "ground_state": {"method": "r²SCAN+rVV10", "program": "dft", "energy_above_hull_meV_per_atom": 14, "magnetic_order": "none"}, "notes_on_the_results": {"notes": ["The least direct gap is only 0.82 eV in r²SCAN+rVV10, whose gaps are usually too narrow, so the electronic permittivity and the figures that grow with it may be too large. In our tests r²SCAN's ε∞ was 7% above measurement in GaAs, but 29% in Cu₂O, whose band edge has d states.", "Of the 0.19 that the ions add to the mean permittivity, 0.13 comes from the vibration at 293 cm⁻¹ (kinetic energy 62% Mo and 38% Se), 0.03 from that at 292 cm⁻¹ (62% Mo and 38% Se) and 0.02 from that at 373 cm⁻¹ (60% S and 40% Mo). The polar vibrations' mean frequency, weighted by what each adds and taken over inverse squares, is 303 cm⁻¹. That leaves out those under 292 cm⁻¹, which together add under 0.01.", "The lowest optical vibration's kinetic energy is 39% W, 30% Se, 18% Mo and 13% S, and the highest one's 61% S and 39% Mo.", "The lowest frequency is too near zero to tell whether the crystal would distort, since for such a vibration a real one under 20 cm⁻¹ can't be told from an imaginary one.", "The remaining notes are on the crystal's structure and ground state.", "At its size, the gap in r²SCAN+rVV10 is typically 20 to 40% too narrow, by our tests, and can be under half the real one."]}, "run_times": {"this_property": ["r²SCAN+rVV10 finite-difference Γ-point phonons with their ground state (12 atoms, 144 k-points): 97 s on 16 vCPUs (AMD EPYC).", "r²SCAN DFPT permittivity and Born charges with their ground state (12 atoms, 144 k-points, further k-points of its own for the field's response): 30 s on 16 vCPUs (AMD EPYC).", "Together these used 34 vCPU-minutes."]}}